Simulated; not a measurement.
{"formula": "Sb2Te3", "space_group": "C2/m", "property": "point defect", "of": {"defect": "Mg on Sb's site", "site": ["Sb", "4i", 0.2352, 0, 0.6837]}, "method": {"name": "HSE06 supercell at one k-point, with the atoms held where r²SCAN+rVV10 left them after a search in PBEsol, and corrected for its size", "program": "VASP 6.6.1, with our DFT code for the band gap and the permittivities, our DFT code for the step to the valence-band top, and pydefect 0.10.1 for the correction", "known_error": "Only two deep acceptors' levels were checked, which were 0.06 and 0.13 eV deeper than measured. Any check of this hybrid's levels against measurement, here or in the notes, used r²SCAN's step from the supercell's highest filled level to the valence-band top. None was repeated with the hybrid's own step, which is used here. That step is calculated in our DFT code, and is taken to be the same in VASP."}, "notes": ["Charges from +1 to −1 were calculated, in a supercell of 50 atoms whose images lie 10.2 Å apart. There, at one mean-value k-point, away from Γ, VASP relaxed eight defect structures with PBEsol, and then, with r²SCAN+rVV10, the best at each charge that the defect held. A relaxation stops, often at its first step in the second functional, once it is predicted to gain under 4 meV more in the first or 8 meV in the second, and that gain is counted. One that runs out of steps may have up to 50 meV left. The size correction (after Kumagai and Oba) uses a static permittivity of 17 to 183 by axis, from our DFT code's perturbation theory with r²SCAN. That functional gives this crystal a direct gap of only 0.43 eV, so the permittivity is a rough one, from a coarse k-mesh that avoids the points of high symmetry. Of two sites it is on the one that is lowest at a charge of −1, by 0.09 eV in PBEsol. Its other charges were started only there, and on another site its levels may differ.", "This Mg has no valence electron left to give once the defect's charge is −1, so at +1 the further holes are on the host's atoms, some of which may have formed a new bond. Only the nearest neighbours are listed, so longer bonds may be left out.", "The remaining notes are on the crystal's structure and ground state.", "Without spin–orbit coupling, a narrow gap in r²SCAN+rVV10 of a compound of Sb, Te, Hg or Tl can be too wide as well as too narrow.", "With spin–orbit coupling a gap in r²SCAN+rVV10 is usually too narrow, so it needn't be nearer the real one than the gap without."], "structure": {"cell": {"a": 15.457, "b": 4.247, "c": 10.175, "beta": 95.4}, "sites": [["Sb", "4i", 0.0185, 0, 0.2855], ["Sb", "4i", 0.2352, 0, 0.6837], ["Te", "4i", 0.1698, 0, 0.1454], ["Te", "4i", 0.3638, 0, 0.5035], ["Te", "4i", 0.427, 0, 0.1381]], "relaxed_in": "r²SCAN+rVV10", "starting_structure": "a calculated one from the Materials Project"}, "values": {"host_band_gap_eV": 0.52, "stable_charges": [1, -1], "transition_levels": [{"charges": "+1/-1", "above_valence_band_eV": null, "below_conduction_band_eV": null}]}, "ground_state": {"method": "r²SCAN+rVV10", "program": "our DFT code", "energy_above_hull_meV_per_atom": null, "magnetic_order": "none"}, "notes_on_the_results": {"notes": ["VASP then ran HSE06 on three of the defect's structures and on the perfect cell, with the atoms held. Those are the states that were stable in r²SCAN or might become so, and the hybrid hasn't tested any other charge. The valence-band top is the perfect cell's highest level, moved by HSE06's own step from its k-point to the true top, and the gap of 0.5 eV is HSE06's by our DFT code. These values leave out spin–orbit coupling, which narrows the ground state's gap by 0.11 eV. The step from the perfect cell's highest filled level to the valence-band top is 0.30 eV, by two HSE06 runs in our DFT code on r²SCAN+rVV10's structures: the perfect supercell at its one k-point, and the crystal's own cell on a k-mesh. Having only one k-point shifts that level, usually downwards through the exact exchange, and counting the step from it cancels that error.", "As the Fermi level rises through the gap, the defect's charge goes from +1 to −1.", "At a charge of −1, it has 5 Te at 2.80 to 2.96 Å, where Sb had 5 Te at 2.83 to 3.15 Å, and lies 0.3 Å off the site. At a charge of +1, it has 5 Te at 2.87 to 2.95 Å, where Sb had 5 Te at 2.83 to 3.15 Å, and lies 0.5 Å off the site, and one Te atom has moved 0.7 Å towards the defect's site.", "With two or more holes, this defect may have a lower structure than the search found, since the atoms around it can then bond or move in more ways than were tried. So the values that this is likeliest to change aren't given, and the others are for the structures that were found."]}, "run_times": {"this_property": ["Our DFT code, r²SCAN single point, 2 runs (10 atoms): 9 s (36 k-points) and 16 s (120 k-points) on 4 vCPUs (AMD EPYC).", "Our DFT code, r²SCAN single point with band energies, 4 runs (10 atoms, 81 k-points): from 7 s (bands at 68 k-points) to 13 s (bands at 132 k-points) on 16 vCPUs (AMD EPYC), summing to 39 s.", "Our DFT code, r²SCAN single point with band energies, 3 runs (10 atoms): from 7 s (60 k-points, bands at 4 k-points) to 18 s (81 k-points, bands at 30 k-points) on 4 vCPUs (AMD EPYC), summing to 38 s.", "Our DFT code, HSE06 single point with band energies (10 atoms, 60 k-points, bands at 11 k-points): 5.7 min on 16 vCPUs (AMD EPYC).", "Our DFT code, r²SCAN DFPT permittivity and Born charges with their ground state (10 atoms, 30 k-points): 2.9 min on 16 vCPUs (AMD EPYC).", "Our DFT code, r²SCAN DFPT Γ-point phonons with their ground state (10 atoms, 30 k-points): 6.9 min on 16 vCPUs (AMD EPYC).", "pydefect, finite-size charge corrections, 9 runs: 2 to 4 s each on 4 vCPUs, summing to 23 s.", "Our DFT code, HSE06 single point of the perfect supercell for the step to the valence-band top (50 atoms, 1 k-point): 35 s on 16 vCPUs (Intel Xeon).", "Our DFT code, HSE06 single point with band edges for the step to the valence-band top (10 atoms, 72 k-points): 1.8 min on 16 vCPUs (Intel Xeon).", "Its runs, timed or not, include those on the perfect crystal, and the semilocal search for the defect's structures."]}}